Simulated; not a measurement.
{"formula": "HfTaMn", "space_group": "Imma", "property": "optical response and colour of a metal", "method": {"name": "r²SCAN", "program": "dft", "known_error": "In our tests on 21 metals, its reflectance near 633 nm missed the measured one by 4 percentage points in the median, but by 19 to 28 in copper, TiN and AuAl₂, and in an earlier test by 38 in VN."}, "notes": ["The spectrum is that of independent particles, without local fields or spin–orbit coupling. The free electrons' damping isn't calculated, but taken as 0.1 eV. The transitions between bands are smeared by 0.1 eV, and their lifetimes, which would smooth peaks and dips, are left out.", "A reflectance is a flat surface's at normal incidence, and the colour is that of its mirror reflection in daylight. They and ε are means over polarisations. The film is free-standing and has that mean ε, and the sunlight is AM1.5G. The sphere is far smaller than the wavelength, and a value for a range is a mean over photon energy.", "These are the figures of the magnetic order that is given, and can change much with that order. The plasma energy and colour can be far off if the moments are false.", "The lowest plasmon is taken as the first energy at which ε₁ rises through zero with an ε₂ under 2, or under 5 if that zero is sharp. The strongest peak of energy loss can lie far higher. Over 8 eV ε₁ often grazes zero, so the plasmon can be many eV wide, and another zero could have counted. Its energy hasn't been tested against measurement.", "The remaining notes are on the crystal's structure and ground state.", "r²SCAN can give a metal moments that are too large, or that the real one lacks, and can choose the wrong order."], "caution": "The crystal's structure or ground state is in some doubt; see the notes after the results.", "values": {"unscreened_plasma_energy_of_free_electrons_eV": 3.55, "least_unscreened_plasma_energy_over_polarisations_eV": 3.02, "polarisation_of_plasmon_and_onset": "along b", "lowest_plasmon_eV": 19.08, "interband_onset_eV": null, "reflectance_percent": {"450 nm": 58, "550 nm": 59, "633 nm": 59, "650 nm": 59}, "permittivity_at_633_nm": {"ε1": 4.4, "ε2": 31}, "interband_ε2": {"0.5 eV": 44, "0.75 eV": 41, "1 eV": 40, "1.25 eV": 35, "1.5 eV": 30, "2 eV": 31, "3 eV": 17, "5 eV": 9.8}, "colour_CIELAB": {"L*": 81, "a*": -1, "b*": 1, "C*": 2}, "sunlight_absorbed_by_an_opaque_piece_percent": 41, "daylight_through_a_10_nm_film_percent": 15, "width_of_hyperbolic_range_eV": 0.0, "absorption_of_a_small_sphere_in_water_um2_per_um3": {"400 to 700 nm": 11, "700 to 1350 nm": 3.9}, "mean_interband_ε2_from_800_to_2500_nm": 38}, "structure": {"cell": {"a": 5.321, "b": 5.465, "c": 7.144}, "sites": [["Hf", "4e", 0, 0.25, 0.6183], ["Ta", "4a", 0, 0, 0], ["Mn", "4c", 0.25, 0.25, 0.25]], "relaxed_in": "r²SCAN", "starting_structure": "a calculated one from the Alexandria database"}, "ground_state": {"method": "r²SCAN", "program": "dft", "energy_above_hull_meV_per_atom": 38, "magnetic_order": "ferromagnetic", "kind_of_order_is_decided_in_this_method": false}, "notes_on_the_results": {"notes": ["The free electrons' plasma energy is 3.55 eV (3.4 along a, 4.2 along b and 3.0 along c). The plasmon is given for light polarised along b, where the crystal conducts best. That polarisation's ε₁ first rises through zero at 0.68 eV, but with an ε₂ of 40 that is too damped to count as a plasmon. The lowest zero that is sharp, or has little loss, is the plasmon at 19.08 eV.", "For light polarised along b, the ε₂ of the transitions between bands is already over 1 at 0.3 eV, the lowest energy that is looked at, so no onset is given. A clear window, in which it stays under 1 just above the plasmon, is looked for only where the plasmon lies under 5 eV.", "At 633 nm, depending on the polarisation, it reflects 58% along a, 57% along b and 61% along c, a contrast of 4 points.", "The absorption of a small sphere of it in water has no strong, clear peak between 0.5 and 5 eV, but rises to 53 μm² per μm³ by 5 eV. The sphere's plasmon needs ε₁ near −3.5 and a small ε₂.", "From 0.41 eV to 0.68 eV, ε₁ is negative for one polarisation and positive for another, and that is the widest of several such stretches. But to count as hyperbolic it has to be larger in size than ε₂ in both, and no such range is 0.05 eV wide. Within that stretch it comes nearest at 0.57 eV, where ε is −3.8 + 53i along a, −15 + 43i along b and 16 + 51i along c.", "The remaining notes are on the crystal's structure and ground state.", "The magnetic order is undecided, since the lowest states are too close to rank with confidence."]}, "run_times": {"this_property": ["r²SCAN single point with independent-particle optics (6 atoms, 1,008 k-points, 252-point k-mesh for the optics, 119 bands, k·p interpolation between the k-points, spin-polarised): 60 s on 16 vCPUs (AMD EPYC)."]}}